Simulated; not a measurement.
{"subject": "A step of wet etching: the Ge–O bond of Ge(OGeH₃)₂(OH)–OGeH₃, attacked in water by F⁻, with 3 further water molecules", "context": "The cluster is a free molecule that stands for one site of GeO₂, with no lattice to hold it. The etchant is met in ammonium fluoride and buffered HF. Clusters and etchants are crossed systematically, so this needn't be a workable etch, and one step's rate isn't a film's etch rate.", "cluster_smiles": "[OH][Ge:1]([O][GeH3])([O][GeH3])[O:2][GeH3]", "etchant_smiles": "[F-:3]", "numbered_atoms": "1 is the centre, 2 leaves it, and 3 or an atom like it attacks. Protons on N, O, S and halogens are free to move, so the names are of the starting forms.", "total_charge": -1, "method": {"search": "A learned potential (OrbMol-v2), with a correction for the solvent that we fitted to DFT, searched at random for the complexes, intermediates and saddles, with protons passing directly or by way of the other molecules. It kept only paths on which the named etchant breaks the named bond, though a water may bind the centre too, and which leave the cluster's other bonds whole. So an attack by another of the molecules, on another bond or on a capping group may be faster. Most of that search ran on a quicker network that we taught to copy the potential, which then refined the lowest. All structures are closed shells, so no path by way of radicals, or of the solid's own electrons and holes, was searched.", "structures_and_vibrations": "B3LYP-D4 in PySCF, in a C-PCM continuum of water with SMD's radii (but at least 2 Å for metals), then converged the lowest candidates, followed each saddle downhill to both its ends by relaxations in short steps, and gave the vibrations, by differences of its forces. Its basis is def2-SVP on H to F, and def2-TZVP on heavier atoms without the main groups' f functions, with diffuse functions on N, chalcogens and halogens. Every structure, vibration and energy here is from DFT or beyond. ", "energies": "Final energies are single points by PySCF, in the def2-TZVPD basis with density fitting, in SMD's continuum of water at 25 °C, with SMD18's radii for Br and I and at least 2 Å for each metal. Elements past Kr have def2's scalar-relativistic core potentials, and there is no other relativity, no spin–orbit coupling and no counterpoise correction. The second continuum is C-PCM, with 1.2 times the van der Waals radii (1.32 Å for H, and at least 2.4 Å for metals) and no surface tensions. The values in a vacuum are on the same structures. There most ions with two or more negative charges don't bind their last electrons, which only the basis holds in.", "charges_and_bond_orders": "Charges, Wiberg's bond orders (both in intrinsic atomic orbitals) and frontier levels are ωB97M-V's in SMD. Atoms are numbered by their lines in that point's own structure, and angles are in degrees.", "free_energies": "A free energy adds to each method's energy the zero-point and thermal terms of a rigid rotor and harmonic oscillator, with Grimme's free-rotor entropy for soft modes, at 1 mol/L. Each state is the lowest arrangement that was found for it, with no symmetry number or entropy of conformers, so values are for one bond. Changes of conformer and of hydrogen bonds, the moves of protons away from an intermediate's centre or within the reactants' and products' complexes, and a metal's uptake of water are all taken to be fast.", "barriers_and_rates": "The barrier is the largest rise in free energy along the path, from the separate reactants, their complex, or any intermediate that is reached before that rise's top. B3LYP-D4, with estimated thermal terms, judges which minima off the path are so reached. But where such a minimum seemed deep enough to raise the barrier, and its way in lay within about 30 kJ/mol of that top, ωB97M-V at 25 °C settles it for all methods. Every method's barrier is along the path that is lowest by ωB97M-V, which needn't be its own lowest. Rates are Eyring's, with no tunnelling or recrossing. The continuum is that of pure water at 25 °C at every temperature, which is a rough stand-in for a hot or concentrated bath, and its own entropy is counted in the energy. Bringing molecules together costs a gas's entropy here, so a barrier from the separate reactants probably grows too fast with temperature, by roughly 15 kJ/mol in 100 K, and these rates give no reliable activation energy."}, "known_errors": "These calculations missed their check against measurements, in every method. On 31 measured rates of molecules in water, ωB97M-V's barriers are 13 kJ/mol (17%) off on average, which is over a hundredfold in rate. It orders 49 of 53 clearly different pairs of molecules' rates rightly, but its differences are about as far off as the measured ones are large. Against 19 etch rates of Si, Ge and their compounds, each taken as one site's barrier, it's 27 kJ/mol (30%) off, and orders only 16 of 21 clear pairs rightly, so it doesn't predict selectivities. Its 22 activation energies are 30 kJ/mol (51%) too low on average. No molecule tested an oxidation, fluoride's attack on Si, or any bond of Si or Ge but Si–O, and nothing tested HfO₂, ZrO₂, a low-k film or any III–V compound but AlN. In our own tests, three new searches in place of the one, with an earlier and less thorough way of following them up, moved 102 barriers by 4 kJ/mol (6%) on average, 13 of them by over 10, and by at most 26. Converging and vibrating the structures again in a triple-zeta basis on every atom moved 21 smaller cases' barriers by 1.2 kJ/mol (1.4%) on average, and by at most 4. The forces leave out the grid's response. Adding it, on a finer grid, moved 34 structures' free energies by 0.3 kJ/mol on average (0.4% of a typical barrier), and by at most 3.", "separate_reactants": {"about": "The zero of every level is the cluster alone at 1 mol/L, and the etchant together with its waters at 1 mol/L, each in the continuum.", "cluster": {"centre": "Ge2", "centre's_charge": 1.75, "centre's_neighbours": [{"atoms": "Ge2–O7", "group": "O(Ge), which leaves", "length_ang": 1.76, "bond_order": 0.79, "charge": -0.94, "hydrogen_bonds_accepted": 0}, {"atoms": "Ge2–O1", "group": "OH", "length_ang": 1.778, "bond_order": 0.77, "charge": -0.87, "hydrogen_bonds_accepted": 0, "angle_from_the_leaving_atom": 104}, {"atoms": "Ge2–O3", "group": "O(Ge)", "length_ang": 1.765, "bond_order": 0.77, "charge": -0.95, "hydrogen_bonds_accepted": 0, "angle_from_the_leaving_atom": 112}, {"atoms": "Ge2–O5", "group": "O(Ge)", "length_ang": 1.765, "bond_order": 0.77, "charge": -0.95, "hydrogen_bonds_accepted": 0, "angle_from_the_leaving_atom": 112}], "highest_filled_eV": -10.648, "lowest_empty_eV": 0.566}, "etchant_with_its_waters": {"molecules": "F⁻ + 3 H₂O", "highest_filled_eV": -11.043, "imaginary_modes_counted_as_real_per_cm": ["44i"]}}, "mechanism": "associative: the centre takes a new group, and the bond breaks afterwards", "lowest_path_found": [{"point": "the reactants' complex", "molecules": "Ge₄H₁₀O₄ + F⁻ + 3 H₂O", "free_energy_at_25_C_kJ_per_mol": {"ωB97M-V": 24.5, "PBE0-D3(BJ)": 21.8, "r²SCAN-D4": 15.9, "LC-ωPBE-D3(BJ)": 29.5, "ωB97M-V in C-PCM": 20.1}, "energy_without_thermal_terms_by_ωB97M-V_kJ_per_mol": -57.2, "centre": "Ge2", "centre's_charge": 1.73, "centre's_neighbours": [{"atoms": "Ge2–O7", "group": "O(Ge), which leaves", "length_ang": 1.776, "bond_order": 0.74, "charge": -0.93, "hydrogen_bonds_accepted": 1}, {"atoms": "Ge2–O1", "group": "OH", "length_ang": 1.757, "bond_order": 0.83, "charge": -0.9, "hydrogen_bonds_accepted": 0, "angle_from_the_leaving_atom": 110}, {"atoms": "Ge2–O3", "group": "O(Ge)", "length_ang": 1.776, "bond_order": 0.74, "charge": -0.92, "hydrogen_bonds_accepted": 1, "angle_from_the_leaving_atom": 109}, {"atoms": "Ge2–O5", "group": "O(Ge)", "length_ang": 1.761, "bond_order": 0.79, "charge": -0.94, "hydrogen_bonds_accepted": 0, "angle_from_the_leaving_atom": 110}]}, {"point": "saddle 1", "what": "Between the two ends of its descents, Ge2–F9 forms.", "unstable_mode_per_cm": "96i", "that_mode_mostly_changes": ["Ge2–F9"], "free_energy_at_25_C_kJ_per_mol": {"ωB97M-V": 32.1, "PBE0-D3(BJ)": 40.8, "r²SCAN-D4": 27.8, "LC-ωPBE-D3(BJ)": 41.4, "ωB97M-V in C-PCM": 28.3}, "energy_without_thermal_terms_by_ωB97M-V_kJ_per_mol": -44.4, "centre": "Ge2", "centre's_charge": 1.71, "centre's_neighbours": [{"atoms": "Ge2–O7", "group": "O(Ge), which leaves", "length_ang": 1.793, "bond_order": 0.72, "charge": -0.96, "hydrogen_bonds_accepted": 0}, {"atoms": "Ge2–O1", "group": "OH", "length_ang": 1.782, "bond_order": 0.77, "charge": -0.87, "hydrogen_bonds_accepted": 0, "angle_from_the_leaving_atom": 99}, {"atoms": "Ge2–O3", "group": "O(Ge)", "length_ang": 1.778, "bond_order": 0.73, "charge": -0.92, "hydrogen_bonds_accepted": 1, "angle_from_the_leaving_atom": 100}, {"atoms": "Ge2–O5", "group": "O(Ge)", "length_ang": 1.768, "bond_order": 0.77, "charge": -0.94, "hydrogen_bonds_accepted": 0, "angle_from_the_leaving_atom": 105}, {"atoms": "Ge2–F9", "group": "F", "length_ang": 2.454, "bond_order": 0.14, "charge": -0.66, "hydrogen_bonds_accepted": 2, "angle_from_the_leaving_atom": 172}]}, {"point": "intermediate 1", "what": "an adduct", "molecules": "Ge₄H₁₀O₄F⁻ + 3 H₂O", "free_energy_at_25_C_kJ_per_mol": {"ωB97M-V": 18.0, "PBE0-D3(BJ)": 27.4, "r²SCAN-D4": 8.6, "LC-ωPBE-D3(BJ)": 31.6, "ωB97M-V in C-PCM": 1.6}, "energy_without_thermal_terms_by_ωB97M-V_kJ_per_mol": -66.3, "centre": "Ge2", "centre's_charge": 1.71, "centre's_neighbours": [{"atoms": "Ge2–O7", "group": "O(Ge), which leaves", "length_ang": 1.805, "bond_order": 0.69, "charge": -0.92, "hydrogen_bonds_accepted": 1}, {"atoms": "Ge2–O1", "group": "OH", "length_ang": 1.814, "bond_order": 0.71, "charge": -0.89, "hydrogen_bonds_accepted": 0, "angle_from_the_leaving_atom": 121}, {"atoms": "Ge2–O3", "group": "O(Ge)", "length_ang": 1.8, "bond_order": 0.71, "charge": -0.92, "hydrogen_bonds_accepted": 1, "angle_from_the_leaving_atom": 118}, {"atoms": "Ge2–O5", "group": "O(Ge)", "length_ang": 1.854, "bond_order": 0.61, "charge": -0.94, "hydrogen_bonds_accepted": 1, "angle_from_the_leaving_atom": 92}, {"atoms": "Ge2–F9", "group": "F", "length_ang": 1.924, "bond_order": 0.41, "charge": -0.64, "hydrogen_bonds_accepted": 0, "angle_from_the_leaving_atom": 89}]}, {"point": "saddle 2", "what": "Between the two ends of its descents, H13 moves from O1 to O10 and H25 moves from O10 to O5.", "unstable_mode_per_cm": "933i", "that_mode_mostly_changes": ["O10–H13", "O1–H13"], "free_energy_at_25_C_kJ_per_mol": {"ωB97M-V": 72.4, "PBE0-D3(BJ)": 75.1, "r²SCAN-D4": 55.3, "LC-ωPBE-D3(BJ)": 81.8, "ωB97M-V in C-PCM": 62.9}, "energy_without_thermal_terms_by_ωB97M-V_kJ_per_mol": 6.0, "centre": "Ge2", "centre's_charge": 1.7, "centre's_neighbours": [{"atoms": "Ge2–O7", "group": "O(Ge), which leaves", "length_ang": 1.783, "bond_order": 0.75, "charge": -0.95, "hydrogen_bonds_accepted": 0}, {"atoms": "Ge2–O1", "group": "OH", "length_ang": 1.757, "bond_order": 0.86, "charge": -0.94, "hydrogen_bonds_accepted": 1, "angle_from_the_leaving_atom": 122}, {"atoms": "Ge2–O3", "group": "O(Ge)", "length_ang": 1.794, "bond_order": 0.71, "charge": -0.92, "hydrogen_bonds_accepted": 1, "angle_from_the_leaving_atom": 117}, {"atoms": "Ge2–O5", "group": "OH(Ge)", "length_ang": 2.082, "bond_order": 0.35, "charge": -0.8, "hydrogen_bonds_accepted": 0, "angle_from_the_leaving_atom": 86}, {"atoms": "Ge2–F9", "group": "F", "length_ang": 1.868, "bond_order": 0.47, "charge": -0.63, "hydrogen_bonds_accepted": 0, "angle_from_the_leaving_atom": 92}], "other_changing_bonds": [{"atoms": "O1–H13", "length_ang": 1.199, "bond_order": 0.44}, {"atoms": "O5–H25", "length_ang": 1.02, "bond_order": 0.67}, {"atoms": "O10–H13", "length_ang": 1.23, "bond_order": 0.42}, {"atoms": "O10–H25", "length_ang": 1.581, "bond_order": 0.17}]}, {"point": "intermediate 2", "what": "an adduct", "molecules": "Ge₄H₁₀O₄F⁻ + 3 H₂O", "free_energy_at_25_C_kJ_per_mol": {"ωB97M-V": 72.4, "PBE0-D3(BJ)": 77.4, "r²SCAN-D4": 62.7, "LC-ωPBE-D3(BJ)": 83.0, "ωB97M-V in C-PCM": 62.8}, "energy_without_thermal_terms_by_ωB97M-V_kJ_per_mol": -5.4, "note": "It's the same molecule as intermediate 3, but for its conformer and any protons away from the centre, with a like group named as the one that leaves. So no saddle need be crossed between them.", "centre": "Ge2", "centre's_charge": 1.69, "centre's_neighbours": [{"atoms": "Ge2–O7", "group": "O(Ge), which leaves", "length_ang": 1.789, "bond_order": 0.72, "charge": -0.96, "hydrogen_bonds_accepted": 0}, {"atoms": "Ge2–O1", "group": "O", "length_ang": 1.725, "bond_order": 0.98, "charge": -1.02, "hydrogen_bonds_accepted": 2, "angle_from_the_leaving_atom": 120}, {"atoms": "Ge2–O3", "group": "O(Ge)", "length_ang": 1.792, "bond_order": 0.71, "charge": -0.94, "hydrogen_bonds_accepted": 0, "angle_from_the_leaving_atom": 117}, {"atoms": "Ge2–O5", "group": "OH(Ge)", "length_ang": 2.195, "bond_order": 0.26, "charge": -0.79, "hydrogen_bonds_accepted": 0, "angle_from_the_leaving_atom": 86}, {"atoms": "Ge2–F9", "group": "F", "length_ang": 1.864, "bond_order": 0.48, "charge": -0.65, "hydrogen_bonds_accepted": 0, "angle_from_the_leaving_atom": 91}]}, {"point": "intermediate 3", "what": "an adduct", "molecules": "Ge₄H₁₀O₄F⁻ + 3 H₂O", "free_energy_at_25_C_kJ_per_mol": {"ωB97M-V": 73.0, "PBE0-D3(BJ)": 78.5, "r²SCAN-D4": 62.9, "LC-ωPBE-D3(BJ)": 85.1, "ωB97M-V in C-PCM": 60.3}, "energy_without_thermal_terms_by_ωB97M-V_kJ_per_mol": -7.1, "note": "It's the same molecule as intermediate 2, but for its conformer and any protons away from the centre, with a like group named as the one that leaves. So no saddle need be crossed between them.", "centre": "Ge2", "centre's_charge": 1.69, "centre's_neighbours": [{"atoms": "Ge2–O7", "group": "OH(Ge), which leaves", "length_ang": 2.242, "bond_order": 0.24, "charge": -0.8, "hydrogen_bonds_accepted": 0}, {"atoms": "Ge2–O1", "group": "O", "length_ang": 1.726, "bond_order": 0.99, "charge": -1.02, "hydrogen_bonds_accepted": 2, "angle_from_the_leaving_atom": 88}, {"atoms": "Ge2–O3", "group": "O(Ge)", "length_ang": 1.797, "bond_order": 0.69, "charge": -0.92, "hydrogen_bonds_accepted": 1, "angle_from_the_leaving_atom": 81}, {"atoms": "Ge2–O5", "group": "O(Ge)", "length_ang": 1.785, "bond_order": 0.74, "charge": -0.95, "hydrogen_bonds_accepted": 0, "angle_from_the_leaving_atom": 85}, {"atoms": "Ge2–F9", "group": "F", "length_ang": 1.853, "bond_order": 0.49, "charge": -0.64, "hydrogen_bonds_accepted": 0, "angle_from_the_leaving_atom": 172}]}, {"point": "saddle 3", "what": "Between the two ends of its descents, Ge2–O7 breaks.", "unstable_mode_per_cm": "45i", "that_mode_mostly_changes": ["Ge2–O7"], "free_energy_at_25_C_kJ_per_mol": {"ωB97M-V": 66.7, "PBE0-D3(BJ)": 72.3, "r²SCAN-D4": 58.4, "LC-ωPBE-D3(BJ)": 77.5, "ωB97M-V in C-PCM": 53.8}, "energy_without_thermal_terms_by_ωB97M-V_kJ_per_mol": -4.5, "note": "By ωB97M-V, with the thermal terms, it lies under a neighbouring minimum, and so is no barrier from that side.", "centre": "Ge2", "centre's_charge": 1.7, "centre's_neighbours": [{"atoms": "Ge2–O7", "group": "OH(Ge), which leaves", "length_ang": 2.386, "bond_order": 0.18, "charge": -0.81, "hydrogen_bonds_accepted": 0}, {"atoms": "Ge2–O1", "group": "O", "length_ang": 1.726, "bond_order": 0.95, "charge": -0.97, "hydrogen_bonds_accepted": 3, "angle_from_the_leaving_atom": 86}, {"atoms": "Ge2–O3", "group": "O(Ge)", "length_ang": 1.78, "bond_order": 0.74, "charge": -0.94, "hydrogen_bonds_accepted": 0, "angle_from_the_leaving_atom": 81}, {"atoms": "Ge2–O5", "group": "O(Ge)", "length_ang": 1.778, "bond_order": 0.75, "charge": -0.95, "hydrogen_bonds_accepted": 0, "angle_from_the_leaving_atom": 83}, {"atoms": "Ge2–F9", "group": "F", "length_ang": 1.836, "bond_order": 0.51, "charge": -0.63, "hydrogen_bonds_accepted": 0, "angle_from_the_leaving_atom": 173}], "other_imaginary_modes_counted_as_real_per_cm": ["17i"]}, {"point": "the products' complex", "molecules": "Ge₃H₈O₄F⁻ + GeH₄O + 2 H₂O", "free_energy_at_25_C_kJ_per_mol": {"ωB97M-V": 20.1, "PBE0-D3(BJ)": 29.5, "r²SCAN-D4": 11.3, "LC-ωPBE-D3(BJ)": 30.7, "ωB97M-V in C-PCM": 8.0}, "energy_without_thermal_terms_by_ωB97M-V_kJ_per_mol": -59.4, "centre": "Ge2", "centre's_charge": 1.72, "centre's_neighbours": [{"atoms": "Ge2–O7", "group": "OH(Ge), which leaves", "length_ang": 3.757, "bond_order": 0, "charge": -0.87, "hydrogen_bonds_accepted": 1}, {"atoms": "Ge2–O1", "group": "OH", "length_ang": 1.816, "bond_order": 0.7, "charge": -0.89, "hydrogen_bonds_accepted": 0}, {"atoms": "Ge2–O3", "group": "O(Ge)", "length_ang": 1.803, "bond_order": 0.69, "charge": -0.91, "hydrogen_bonds_accepted": 1}, {"atoms": "Ge2–O5", "group": "O(Ge)", "length_ang": 1.865, "bond_order": 0.58, "charge": -0.94, "hydrogen_bonds_accepted": 1}, {"atoms": "Ge2–F9", "group": "F", "length_ang": 1.904, "bond_order": 0.44, "charge": -0.66, "hydrogen_bonds_accepted": 0}, {"atoms": "Ge2–O12", "group": "OH", "length_ang": 1.803, "bond_order": 0.73, "charge": -0.91, "hydrogen_bonds_accepted": 0}]}], "barrier": {"at_25_C_kJ_per_mol": {"ωB97M-V": 72.4, "PBE0-D3(BJ)": 77.4, "r²SCAN-D4": 62.7, "LC-ωPBE-D3(BJ)": 83.0, "ωB97M-V in C-PCM": 62.9}, "range_over_the_methods_kJ_per_mol": 20.3, "that_range_as_percent_of_ωB97M-V's_barrier": 28, "by_ωB97M-V_it_runs": "from the separate reactants to saddle 2", "its_parts_by_ωB97M-V_kJ_per_mol": {"energy_in_a_vacuum": -65.0, "the_continuum": 71.0, "zero_point_energy": 1.8, "thermal_enthalpy": -5.8, "minus_T_times_entropy": 70.4}, "the_same_rise_by_the_structures'_B3LYP-D4_kJ_per_mol": 76.4}, "rates": [{"celsius": 25, "barrier_by_ωB97M-V_kJ_per_mol": 72.4, "log10_of_the_rate_per_second_with_1_mol_per_L_of_etchant": {"ωB97M-V": 0.1, "PBE0-D3(BJ)": -0.8, "r²SCAN-D4": 1.8, "LC-ωPBE-D3(BJ)": -1.7, "ωB97M-V in C-PCM": 1.8}, "log10_of_the_dilute_rate_constant_from_the_separate_reactants_by_ωB97M-V_L_per_mol_s": 0.1}, {"celsius": 80, "barrier_by_ωB97M-V_kJ_per_mol": 84.5, "log10_of_the_rate_per_second_with_1_mol_per_L_of_etchant": {"ωB97M-V": 0.4, "PBE0-D3(BJ)": -0.3, "r²SCAN-D4": 1.8, "LC-ωPBE-D3(BJ)": -1.2, "ωB97M-V in C-PCM": 1.8}}], "another_path": {"mechanism": "associative: the centre takes a new group, and the bond breaks afterwards", "points": ["the reactants' complex", "saddle 1", "intermediate 1", {"point": "saddle 4", "what": "Between the two ends of its descents, H25 moves from O12 to O7 and H27 moves from O1 to O12.", "unstable_mode_per_cm": "917i", "that_mode_mostly_changes": ["O12–H27", "O1–H27"], "free_energy_at_25_C_kJ_per_mol": {"ωB97M-V": 76.5, "PBE0-D3(BJ)": 77.1, "r²SCAN-D4": 57.0, "LC-ωPBE-D3(BJ)": 84.2, "ωB97M-V in C-PCM": 63.3}, "energy_without_thermal_terms_by_ωB97M-V_kJ_per_mol": 4.8, "centre": "Ge2", "centre's_charge": 1.71, "centre's_neighbours": [{"atoms": "Ge2–O7", "group": "OH(Ge), which leaves", "length_ang": 2.074, "bond_order": 0.35, "charge": -0.81, "hydrogen_bonds_accepted": 0}, {"atoms": "Ge2–O1", "group": "OH", "length_ang": 1.762, "bond_order": 0.84, "charge": -0.94, "hydrogen_bonds_accepted": 1, "angle_from_the_leaving_atom": 89}, {"atoms": "Ge2–O3", "group": "O(Ge)", "length_ang": 1.796, "bond_order": 0.7, "charge": -0.92, "hydrogen_bonds_accepted": 1, "angle_from_the_leaving_atom": 85}, {"atoms": "Ge2–O5", "group": "O(Ge)", "length_ang": 1.784, "bond_order": 0.75, "charge": -0.95, "hydrogen_bonds_accepted": 0, "angle_from_the_leaving_atom": 89}, {"atoms": "Ge2–F9", "group": "F", "length_ang": 1.859, "bond_order": 0.48, "charge": -0.64, "hydrogen_bonds_accepted": 0, "angle_from_the_leaving_atom": 176}], "other_changing_bonds": [{"atoms": "O1–H27", "length_ang": 1.185, "bond_order": 0.45}, {"atoms": "O7–H25", "length_ang": 1.043, "bond_order": 0.62}, {"atoms": "O12–H25", "length_ang": 1.496, "bond_order": 0.22}, {"atoms": "O12–H27", "length_ang": 1.246, "bond_order": 0.4}]}, "intermediate 3", "saddle 3", "the products' complex"], "barrier_at_25_C_kJ_per_mol": {"ωB97M-V": 76.5, "PBE0-D3(BJ)": 77.4, "r²SCAN-D4": 62.7, "LC-ωPBE-D3(BJ)": 84.2, "ωB97M-V in C-PCM": 63.3}}, "net_reaction": {"about": "That bond's reaction with the neutral reagent, between separate molecules in the continuum with no explicit water, each at 1 mol/L but for water, which is pure. Against eight measured equilibria, ωB97M-V's net reactions are 28 kJ/mol (109%) too favourable for the four in which HF replaces a borate's OH, and 6 (47%) off on average for the rest. Against the NBS tables (Wagman et al., J. Phys. Chem. Ref. Data 11, Suppl. 2, 1982), ωB97M-V in SMD hydrates a lone HF 14 kJ/mol (43%) too weakly, and a water 4 kJ/mol (16%) too strongly, which by itself makes the side with HF too high.", "smiles": "F + [OH][Ge]([O][GeH3])([O][GeH3])[O][GeH3] >> [OH][GeH3] + [OH][Ge]([F])([O][GeH3])[O][GeH3]", "free_energy_at_25_C_kJ_per_mol": {"ωB97M-V": -26.8, "PBE0-D3(BJ)": -25.2, "r²SCAN-D4": -30.1, "LC-ωPBE-D3(BJ)": -23.2, "ωB97M-V in C-PCM": -22.5}, "energy_without_thermal_terms_by_ωB97M-V_kJ_per_mol": -14.8}, "other_saddles_or_held_points": {"about": "These are the structures' own B3LYP-D4 energies, with no thermal terms, above the reactants' complex. None is on the paths above.", "list": [{"between": ["intermediate 1", "an adduct"], "is_a_saddle": true, "energy_kJ_per_mol": 69.3, "changing_bonds_ang": ["O–H 1.06", "O–H 1.26", "O–H 1.17", "O–H 1.44"]}, {"between": ["intermediate 2", "an adduct"], "is_a_saddle": true, "energy_kJ_per_mol": 70.5, "changing_bonds_ang": ["O–H 1.19", "O–H 1.23"]}]}, "starts_in_the_search": 9125, "series": ["Ge(OH)–OGeH₃, with OH or OGeH₃ on the centre, in which what changes is the number of OGeH₃ groups on the centre", "Ge(OGeH₃)₂(OH)–OGeH₃ with each etchant"], "structures_ang": {"the separate cluster": ["O -1.548 -0.489 -2.768", "Ge -0.684 -0.200 -1.242", "O -0.814 1.510 -0.822", "Ge 0.299 2.519 0.217", "O 1.008 -0.665 -1.431", "Ge 2.173 -1.325 -0.189", "O -1.523 -1.223 -0.080", "Ge -1.664 -1.020 1.730", "H -1.151 -0.009 -3.512", "H -0.377 3.896 0.221", "H 0.344 1.874 1.610", "H 1.679 2.535 -0.457", "H 2.332 -0.262 0.908", "H 3.459 -1.544 -0.996", "H 1.581 -2.634 0.355", "H -0.241 -1.040 2.308", "H -2.496 -2.236 2.153", "H -2.378 0.314 1.994"], "the reactants' complex": ["O -1.467 -0.907 1.917", "Ge -0.626 -0.986 0.376", "O 1.070 -0.504 0.590", "Ge 2.264 0.064 -0.678", "O -0.767 -2.647 -0.192", "Ge 0.466 -3.745 -0.966", "O -1.386 0.112 -0.794", "Ge -1.564 -0.115 -2.599", "F -1.458 1.432 2.901", "O 0.991 3.395 0.798", "O 1.171 1.338 2.742", "O -1.677 2.559 0.527", "H -1.480 0.025 2.316", "H 2.689 -1.179 -1.474", "H 1.562 1.105 -1.559", "H 3.405 0.656 0.157", "H 0.724 -3.220 -2.386", "H 1.733 -3.719 -0.098", "H -0.230 -5.113 -0.960", "H -1.876 1.298 -3.105", "H -2.727 -1.095 -2.819", "H -0.235 -0.665 -3.135", "H 0.051 3.185 0.594", "H 1.201 2.741 1.501", "H 0.191 1.408 2.889", "H 1.240 0.636 2.061", "H -1.619 1.764 -0.046", "H -1.649 2.180 1.445"], "saddle 1": ["O -2.466 -0.550 0.448", "Ge -0.859 0.152 0.765", "O 0.601 -0.756 0.310", "Ge 1.782 -0.358 -1.023", "O -0.801 1.897 0.492", "Ge 0.490 3.047 1.057", "O -0.814 -0.038 2.547", "Ge 0.519 -0.842 3.476", "F -1.117 0.128 -1.675", "O -1.412 -2.301 -2.542", "O -0.227 -3.403 -0.243", "O -0.648 2.425 -2.809", "H -2.586 -0.497 -0.517", "H 1.722 1.146 -1.309", "H 1.446 -1.222 -2.243", "H 3.132 -0.764 -0.405", "H 1.679 2.224 1.575", "H -0.146 3.906 2.161", "H 0.849 3.876 -0.186", "H 0.101 -0.657 4.944", "H 1.847 -0.127 3.171", "H 0.572 -2.329 3.086", "H -0.851 -2.418 -3.323", "H -1.274 -1.352 -2.262", "H -0.662 -3.131 -1.083", "H 0.123 -2.552 0.094", "H -0.176 2.943 -2.141", "H -0.823 1.552 -2.364"], "intermediate 1": ["O -2.321 -1.545 0.421", "Ge -0.919 -0.393 0.437", "O -1.087 1.246 -0.289", "Ge -1.951 2.652 0.483", "O -0.245 -1.107 -1.135", "Ge 0.700 -2.648 -1.181", "O 0.594 -0.775 1.344", "Ge 0.817 -0.678 3.146", "F -1.664 0.304 2.069", "O 0.046 0.141 -3.493", "O 2.717 0.568 0.081", "O 1.113 2.040 -1.714", "H -2.877 -1.366 1.195", "H -1.166 3.127 1.714", "H -3.394 2.245 0.816", "H -1.915 3.708 -0.637", "H 0.163 -3.604 -0.102", "H 2.190 -2.335 -0.960", "H 0.464 -3.211 -2.595", "H -0.251 -1.538 3.839", "H 0.775 0.791 3.594", "H 2.223 -1.275 3.340", "H -0.109 -0.327 -2.627", "H 0.578 -0.476 -4.016", "H 2.005 0.054 0.523", "H 2.233 1.098 -0.591", "H 0.955 1.482 -2.504", "H 0.324 1.823 -1.159"], "saddle 2": ["O 1.136 -0.535 1.480", "Ge -0.150 0.094 0.461", "O -1.001 -1.012 -0.666", "Ge -2.754 -1.486 -0.558", "O 1.242 0.330 -1.069", "Ge 0.790 0.426 -2.855", "O -0.446 1.843 0.275", "Ge -1.587 2.830 1.286", "F -1.473 -0.070 1.770", "O 2.809 -1.403 -0.035", "O 1.651 1.283 3.414", "O 0.864 -3.112 -1.084", "H 2.032 -0.979 0.819", "H -3.005 -2.183 -1.905", "H -3.598 -0.211 -0.407", "H -2.940 -2.453 0.622", "H 1.966 1.161 -3.514", "H 0.627 -1.004 -3.379", "H -0.505 1.239 -2.868", "H -1.373 4.254 0.745", "H -1.174 2.727 2.765", "H -3.028 2.351 1.050", "H 0.892 1.883 3.350", "H 1.663 -2.647 -0.753", "H 2.001 -0.316 -0.851", "H 1.483 0.604 2.705", "H 3.722 -1.181 0.196", "H 0.158 -2.435 -0.995"], "intermediate 2": ["O 0.301 -1.732 1.225", "Ge -0.876 -0.532 0.836", "O -1.846 -0.620 -0.668", "Ge -3.637 -0.372 -0.770", "O 0.523 0.421 -0.561", "Ge 0.319 0.440 -2.382", "O -0.880 1.036 1.698", "Ge -0.644 2.681 0.978", "F -2.277 -1.170 1.889", "O 1.742 -2.804 -0.699", "O 3.029 0.634 0.373", "O 2.361 -0.846 2.524", "H 1.538 -1.218 2.049", "H -3.871 -0.012 -2.246", "H -4.036 0.780 0.167", "H -4.344 -1.686 -0.394", "H 1.632 1.058 -2.896", "H 0.152 -1.007 -2.865", "H -0.891 1.325 -2.685", "H -1.317 3.607 2.009", "H -1.355 2.759 -0.382", "H 0.858 2.988 0.872", "H 2.903 0.077 1.189", "H 1.402 -2.461 -1.537", "H 1.470 0.493 -0.255", "H 3.652 0.137 -0.178", "H 1.168 -2.366 0.005", "H 2.924 -1.612 2.705"], "intermediate 3": ["O -1.094 0.255 -1.713", "Ge -0.476 -0.895 -0.586", "O -0.716 -0.702 1.185", "Ge -1.256 -2.024 2.310", "O 0.804 -2.057 -1.031", "Ge 2.469 -1.695 -1.653", "O 1.212 0.520 -0.169", "Ge 1.949 0.781 1.490", "F -1.791 -2.194 -0.717", "O -2.033 1.707 1.675", "O -3.076 1.780 -0.927", "O 0.418 2.340 -2.005", "H -2.456 1.823 0.795", "H -2.785 -2.148 2.224", "H -0.803 -1.523 3.691", "H -0.544 -3.325 1.908", "H 3.409 -1.414 -0.471", "H 2.413 -0.529 -2.652", "H 2.857 -3.010 -2.357", "H 2.183 -0.629 2.031", "H 0.977 1.610 2.338", "H 3.265 1.534 1.228", "H 1.126 1.326 -0.737", "H -1.522 0.874 1.567", "H -2.325 1.182 -1.246", "H -2.927 2.628 -1.371", "H -0.211 1.540 -1.989", "H 0.933 2.247 -2.820"], "saddle 3": ["O -1.098 0.325 -1.293", "Ge -0.629 -0.596 0.089", "O -1.000 0.026 1.715", "Ge -1.386 -0.973 3.181", "O 0.703 -1.772 0.018", "Ge 2.402 -1.559 -0.581", "O 1.161 0.967 0.308", "Ge 1.696 1.493 1.976", "F -1.920 -1.900 0.094", "O -3.583 0.207 -2.202", "O -0.127 -0.663 -3.582", "O 0.100 2.614 -1.605", "H -2.649 0.220 -1.837", "H -0.549 -2.262 3.127", "H -2.895 -1.270 3.172", "H -0.987 -0.072 4.359", "H 2.422 -0.647 -1.817", "H 2.804 -3.000 -0.950", "H 3.278 -1.024 0.562", "H 1.835 0.192 2.767", "H 0.646 2.452 2.557", "H 3.053 2.196 1.783", "H 0.948 1.720 -0.294", "H -3.658 -0.648 -2.649", "H -0.477 -0.306 -2.716", "H 0.817 -0.801 -3.415", "H -0.459 3.314 -1.237", "H -0.448 1.766 -1.530"], "the products' complex": ["O -1.043 2.791 -0.744", "Ge -0.077 1.524 0.127", "O -0.857 0.474 1.369", "Ge -0.765 0.697 3.168", "O -0.486 0.259 -1.182", "Ge -0.549 0.556 -2.958", "O 0.684 -2.068 -0.671", "Ge 0.994 -2.454 1.079", "F 0.252 2.824 1.477", "O 2.744 -0.622 -1.740", "O -2.853 -1.174 0.532", "O 1.712 1.446 -0.087", "H -0.990 3.624 -0.250", "H 0.706 0.817 3.594", "H -1.395 -0.601 3.702", "H -1.596 1.924 3.576", "H -1.954 1.071 -3.323", "H 0.535 1.579 -3.348", "H -0.279 -0.815 -3.604", "H 1.787 -1.299 1.711", "H 1.828 -3.744 1.012", "H -0.349 -2.681 1.788", "H 0.167 -1.220 -0.800", "H 2.058 -1.259 -1.417", "H -2.686 -1.329 -0.409", "H -2.113 -0.578 0.810", "H 1.979 0.755 -0.732", "H 2.543 -0.497 -2.680"], "saddle 4": ["O -1.638 -0.519 -1.057", "Ge -0.644 0.736 -0.321", "O 0.051 0.531 1.323", "Ge -0.429 1.487 2.795", "O -0.110 2.157 -1.257", "Ge 1.028 2.176 -2.671", "O 1.047 -0.280 -0.960", "Ge 2.635 -0.382 -0.042", "F -2.100 1.683 0.344", "O -0.358 -2.182 1.973", "O -2.905 -2.003 0.767", "O -0.173 -2.178 -2.049", "H -3.483 -1.426 1.287", "H 0.661 1.112 3.813", "H -1.818 1.024 3.263", "H -0.394 2.983 2.449", "H 0.773 3.563 -3.289", "H 2.475 2.054 -2.168", "H 0.653 1.049 -3.646", "H 2.907 1.042 0.445", "H 2.473 -1.399 1.093", "H 3.652 -0.849 -1.095", "H -0.082 -1.265 1.763", "H -1.279 -2.214 1.632", "H 0.724 -1.155 -1.427", "H -2.494 -1.406 0.078", "H -0.992 -1.377 -1.557", "H -0.178 -2.964 -1.484"]}, "run_times": ["search by a learned potential (OrbMol-v2) plus a model of solvation (28 atoms): 643 s on 32 vCPUs (AMD EPYC).", "convergence of saddles, with the descents to their ends, by B3LYP-D4 in C-PCM water, in PySCF, 7 runs (28 atoms): 458 to 1,895 s each on 16 vCPUs (AMD EPYC, Intel Xeon).", "relaxation of the lowest candidates by B3LYP-D4 in C-PCM water, in PySCF, 6 runs (28 atoms): 94 to 982 s each on 16 vCPUs (AMD EPYC, Intel Xeon).", "vibrations by B3LYP-D4 in C-PCM water, in PySCF, 9 runs (28 atoms): 975 to 1,404 s each on 32 vCPUs (AMD EPYC, Intel Xeon).", "def2-TZVPD single points in PySCF, in four functionals in SMD water, and in ωB97M-V also in C-PCM and a vacuum, 11 runs (28 atoms): 689 to 1,115 s each on 8 vCPUs (AMD EPYC, Intel Xeon).", "search by a learned potential (OrbMol-v2) plus a model of solvation, 3 runs (10 to 18 atoms): 149 to 194 s each on 16 vCPUs (AMD EPYC, Intel Xeon).", "relaxation of the lowest candidates by B3LYP-D4 in C-PCM water, in PySCF, 2 runs (14 to 18 atoms): 326 to 330 s each on 8 vCPUs (AMD EPYC).", "vibrations by B3LYP-D4 in C-PCM water, in PySCF, 2 runs (14 to 18 atoms): 204 to 479 s each on 16 vCPUs (AMD EPYC).", "relaxation of the lowest candidates by B3LYP-D4 in C-PCM water, in PySCF, 3 runs (2 to 10 atoms): 12 to 149 s each on 4 vCPUs (AMD EPYC, Intel Xeon).", "vibrations by B3LYP-D4 in C-PCM water, in PySCF, 3 runs (2 to 10 atoms): 7 to 75 s each on 4 vCPUs (AMD EPYC, Intel Xeon).", "search by a learned potential (OrbMol-v2) plus a model of solvation, 2 runs (2 to 6 atoms): 11 to 14 s each on 4 vCPUs (AMD EPYC).", "def2-TZVPD single points in PySCF, in four functionals in SMD water, and in ωB97M-V also in C-PCM and a vacuum, 5 runs (2 to 18 atoms): 11 to 619 s each on 4 vCPUs (AMD EPYC, Intel Xeon)."]}